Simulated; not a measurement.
{"formula": "Li4AgCu3F12", "space_group": "Im-3", "property": "optical response and colour of a metal", "method": {"name": "r²SCAN+U (U = 3 eV on Cu)", "program": "dft", "known_error": "In our tests on 21 metals, its reflectance near 633 nm missed the measured one by 4 percentage points in the median, but by 19 to 28 in copper, TiN and AuAl₂, and in an earlier test by 38 in VN."}, "notes": ["The spectrum is that of independent particles, without local fields or spin–orbit coupling. The free electrons' damping isn't calculated, but taken as 0.1 eV. The transitions between bands are smeared by 0.1 eV, and their lifetimes, which would smooth peaks and dips, are left out.", "A reflectance is a flat surface's at normal incidence, and the colour is that of its mirror reflection in daylight. They and ε are means over polarisations. The film is free-standing and has that mean ε, and the sunlight is AM1.5G. The sphere is far smaller than the wavelength, and a value for a range is a mean over photon energy. The dip is the lowest clear local minimum from 390 to 750 nm, and its place is only rough.", "These are the figures of the magnetic order that is given, and can change much with that order. The plasma energy and colour can be far off if the moments are false.", "The lowest plasmon is taken as the first energy at which ε₁ rises through zero with an ε₂ under 2, or under 5 if that zero is sharp. The strongest peak of energy loss can lie far higher.", "The remaining notes are on the crystal's structure and ground state.", "r²SCAN+U can choose the wrong magnetic order, or give one to a crystal that really has none."], "caution": "The crystal's structure or ground state is in some doubt; see the notes after the results.", "structure": {"cell": {"a": 7.357}, "sites": [["Li", "8c", 0.25, 0.25, 0.25], ["Ag", "2a", 0, 0, 0], ["Cu", "6b", 0, 0.5, 0.5], ["F", "24g", 0, 0.1735, 0.3142]], "relaxed_in": "r²SCAN+U (U = 3 eV on Cu)", "starting_structure": "a calculated one from the Alexandria database"}, "values": {"unscreened_plasma_energy_of_free_electrons_eV": 0.99, "lowest_plasmon_eV": 0.69, "interband_onset_eV": null, "width_of_clear_window_above_plasmon_eV": 0.67, "reflectance_percent": {"450 nm": 6, "550 nm": 8, "633 nm": 4, "650 nm": 4}, "permittivity_at_633_nm": {"ε1": 2.1, "ε2": 0.37}, "dip_in_reflectance": {"wavelength_nm": 490, "reflectance_percent": 3}, "interband_ε2": {"0.5 eV": 1.2, "0.75 eV": 0.01, "1 eV": 0.0, "1.25 eV": 0.3, "1.5 eV": 1.2, "2 eV": 0.28, "3 eV": 0.89, "5 eV": 0.58}, "colour_CIELAB": {"L*": 31, "a*": -8, "b*": 4, "C*": 9}, "sunlight_absorbed_by_an_opaque_piece_percent": 92, "daylight_through_a_10_nm_film_percent": 92, "absorption_of_a_small_sphere_in_water_um2_per_um3": {"400 to 700 nm": 4.6, "700 to 1350 nm": 3.0}, "mean_interband_ε2_from_800_to_2500_nm": 0.4}, "ground_state": {"method": "r²SCAN+U", "program": "dft", "energy_above_hull_meV_per_atom": 43, "magnetic_order": "ferrimagnetic", "kind_of_order_is_decided_in_this_method": false}, "notes_on_the_results": {"notes": ["With the transitions between bands, the lowest plasmon lies at 0.69 eV, where the mean ε₁ rises through zero and ε₂, with the free electrons' part, is 0.36.", "Up to 8 eV, the mean ε₂ of the transitions between bands has 6 peaks, of which the lowest in energy and the most prominent are 1.2 at 1.6 eV, 1.3 at 2.4 eV, 1.5 at 5.2 eV and 1.4 at 5.9 eV. It is already over 1 at 0.3 eV, the lowest energy that is looked at, so no onset is given. But it falls under 1 higher up. Counting only energies below 5 eV, it stays there longest from 2.45 eV, and that stretch ends at 5.14 eV. It stays under 1 from the plasmon up to 1.36 eV, which is a clear window of 0.67 eV.", "Between 0.5 and 5 eV, a small sphere of it in water absorbs with its most prominent peak at 2.40 eV, where its cross-section for each volume is 9.5 μm² per μm³ and ε is 2.1 + 1.2i. The sphere's plasmon needs ε₁ near −3.5 and a small ε₂.", "The remaining notes are on the crystal's structure and ground state.", "The magnetic order is undecided, since the lowest states are too close to rank with confidence.", "The ground state's Fermi level lies less than 0.1 eV below a gap of about 2.9 eV, with 1 hole between them for every 20 atoms. A functional without exact exchange, or a high symmetry, can spread out a carrier that the real crystal traps.", "The crystal comes out as a metal with its U, which suits insulators: a U favours moments, and an order of charges or orbitals that would open a gap can be missed."]}, "run_times": {"this_property": ["r²SCAN+U single point with independent-particle optics (20 atoms, 8×8×8 k-mesh, 156 bands, k·p interpolation between the k-points, spin-polarised): 55 s on 16 vCPUs (Intel Xeon)."]}}